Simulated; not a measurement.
{"material": "Sr₀.₅Pb₀.₅SnO₃/LaAl₀.₅Sc₀.₅O₃ on PrScO₃(001)", "family": "junctions of perovskite oxides", "design": {"substrate": "PrScO3", "face": "001", "first": "Sr0.5Pb0.5SnO3", "second": "LaAl0.5Sc0.5O3"}, "junction": "Sr₀.₅Pb₀.₅SnO₃/LaAl₀.₅Sc₀.₅O₃ on PrScO₃(001)", "structure": "perovskite", "substrate": "PrScO₃", "face": "(001)", "method": {"program": "dft", "version": "0.2.0 for most permittivities and relaxations of superlattices", "settings": "PAW at 520 eV. Each layer is relaxed in r²SCAN as a strained bulk crystal. Its band edges are those of a dielectric-dependent hybrid, which is PBE0 with its share of exact exchange set once to the inverse of the layer's electronic permittivity in r²SCAN. r²SCAN adds the shifts from a finer k-mesh and from spin–orbit coupling. The potentials at the atoms of an r²SCAN superlattice line up the two layers, whose middles are held while the interfaces relax, and the barriers are the mean of its two interfaces'."}, "check_against_measurements": {"summary": "The barrier for holes was compared with five measured junctions (Schafranek et al., 2011; Treske et al., 2015; Baniecki et al., 2017; Kim et al., 2019; Hoffmann et al., 2026), which are too few for a verdict. Two of the five are photoemission values that their authors think 0.3 and 0.4 eV too small, and two more junctions were left out since laboratories disagree. Its mean error was 0.58 eV in a value, more than the measured values' mean size of 0.34 eV, and 0.43 eV in a change between two junctions, which beats predicting no change (0.73 eV) only through one of the five. Two barriers calculated as 1.1 eV were measured as 0.16 and 0.30 eV, and one calculated as −0.54 eV as 0.15 eV. HSE06, which hadn't been chosen beforehand, did better on the same five, with 0.37 eV in a value and 0.16 eV in a change. The barrier for electrons did worse than predicting no change, with a mean error of 1.2 eV on six junctions, whose values were derived from valence offsets and gaps, or from tunnelling fits that their authors call underestimates (Kim et al., 2017 and 2019; Cho et al., 2021). Alloys and the gaps are unchecked.", "properties": {"barrier for holes": {"bar": "missed, with too few cases, an error in a change of 0.43 eV, against a bar of 0.35 and 0.73 for predicting no change, and an error in a value of 0.58 eV, against a bar of 0.17", "least_change_taken_as_resolved": "0.75 eV"}}, "failed": {"barrier for electrons": "an error in a change of 0.83 eV, against a bar of 0.13 and 0.27 for predicting no change"}}, "warnings": "An alloy is one small ordered cell, the interfaces are undoped, and the atoms don't vibrate. Whether a layer could be grown, or would relax its strain, separate or take another structure, is untested. Each bulk layer keeps a centre of inversion, so a ferroelectric is calculated unpolarised. The superlattice's free planes can polarise. In five junctions with a titanate, barring their moves in the plane changed the r²SCAN line-up by up to 0.05 eV. Relaxed in the DFT code's r²SCAN, eleven alloys' lattice constants lay from 0.1% below to 0.8% above the interpolated ones, so an alloy's strains can be out by that much. Two B cations in equal amounts are in rock-salt order, whose gap may be far from a random alloy's. The layers share an AO plane at one interface and a BO₂ plane at the other, and the barriers are the mean of the two. Those planes leave no charge even where the cations' valences differ, so any electron gas is left out.", "definitions": "The barrier for electrons is the second layer's conduction edge less the first's, and that for holes is the first's valence edge less the second's. Of the four methods, the last is the result, and the only one that the check against measurements speaks of. The substrate only sets the lattice in the plane. Strain is positive under tension, against a lattice that in an alloy is interpolated linearly between calculated ones.", "barriers_from_the_first_layer_into_the_second_eV": {"r²SCAN": {"electrons": 2.142, "holes": 0.235}, "HSE06": {"electrons": 2.347, "holes": 0.429}, "dielectric-dependent hybrid": {"electrons": 2.394, "holes": 0.463}, "that hybrid with spin–orbit coupling": {"electrons": 2.415, "holes": 0.463}}, "calculated_alignment": "straddling (type I)", "layers": [{"material": "Sr₀.₅Pb₀.₅SnO₃", "is_an_ordered_model_of_an_alloy": true, "strains_along_the_cell_vectors_in_the_plane_percent": [-0.57, -0.57], "principal_strains_in_the_plane_percent": [-0.57, -0.57], "strain_along_the_growth_percent": 0.53, "mean_bonds_A": {"Sn–O": 2.061}, "mean_B_O_B_angles_degrees": {"in the plane": 158.4, "across the plane": 159.9}, "electronic_permittivity_r2scan": 4.72, "share_of_exact_exchange": 0.212, "orbitals_of_the_edges_r2scan": {"valence": {"O 2s": 0.005, "O 2p": 0.742, "Sn 5p": 0.009, "Pb 6s": 0.239}, "conduction": {"O 2s": 0.148, "O 2p": 0.259, "Sn 5s": 0.531, "Sr 5s": 0.016, "Pb 6s": 0.042}}, "gap_eV": {"r²SCAN": 2.275, "HSE06": 2.934, "dielectric-dependent hybrid": 3.339, "that hybrid with spin–orbit coupling": 3.325}, "structure_before_relaxing_A": {"symbols": ["O", "O", "O", "O", "O", "O", "O", "O", "O", "O", "O", "O", "Sn", "Sn", "Sn", "Sn", "Sr", "Pb", "Sr", "Pb"], "cell": [[5.708, 0.0, 0.0], [0.0, 5.708, 0.0], [0.0, 0.0, 8.147131]], "positions": [[1.2843, 1.5697, -0.203678], [4.1383, 1.2843, 0.203678], [1.5697, 4.4237, -0.203678], [4.4237, 4.1383, 0.203678], [0.2854, 0.0, 2.036783], [2.5686, 2.854, 2.036783], [1.2843, 1.5697, 4.277244], [4.1383, 1.2843, 3.869887], [1.5697, 4.4237, 4.277244], [4.4237, 4.1383, 3.869887], [-0.2854, 0.0, 6.110348], [3.1394, 2.854, 6.110348], [0.0, 0.0, 0.0], [2.854, 2.854, 0.0], [0.0, 0.0, 4.073565], [2.854, 2.854, 4.073565], [2.854, 0.0, 2.036783], [0.0, 2.854, 2.036783], [2.854, 0.0, 6.110348], [0.0, 2.854, 6.110348]]}, "structure_after_relaxing_A": {"symbols": ["O", "O", "O", "O", "O", "O", "O", "O", "O", "O", "O", "O", "Sn", "Sn", "Sn", "Sn", "Sr", "Pb", "Sr", "Pb"], "cell": [[5.708, 0.0, 0.0], [0.0, 5.708, 0.0], [0.0, 0.0, 8.162007]], "positions": [[1.255585, 1.597463, 7.857608], [4.06348, 1.213665, 0.232034], [1.64452, 4.494335, 7.929973], [4.452415, 4.110537, 0.304399], [0.356861, 0.071524, 2.040502], [2.494804, 2.887702, 2.040502], [1.255585, 1.597463, 4.385403], [4.06348, 1.213665, 3.848969], [1.64452, 4.494335, 4.313038], [4.452415, 4.110537, 3.776604], [5.351139, -0.071524, 6.121505], [3.213196, 2.820298, 6.121505], [0.0, -0.0, -0.0], [2.854, 2.854, -0.0], [0.0, -0.0, 4.081004], [2.854, 2.854, 4.081004], [2.882231, -0.134837, 2.040502], [-0.022605, 2.751131, 2.040502], [2.825769, 0.134837, 6.121505], [0.022605, 2.956869, 6.121505]]}}, {"material": "LaAl₀.₅Sc₀.₅O₃", "is_an_ordered_model_of_an_alloy": true, "strains_along_the_cell_vectors_in_the_plane_percent": [2.88, 2.88], "principal_strains_in_the_plane_percent": [2.88, 2.88], "strain_along_the_growth_percent": -1.99, "mean_bonds_A": {"Al–O": 1.95, "Sc–O": 2.109}, "mean_B_O_B_angles_degrees": {"in the plane": 158.0, "across the plane": 153.2}, "electronic_permittivity_r2scan": 4.53, "share_of_exact_exchange": 0.221, "orbitals_of_the_edges_r2scan": {"valence": {"O 2p": 0.955, "La 5p": 0.02, "La 5d": 0.018, "La 4f": 0.005}, "conduction": {"O 2p": 0.029, "Sc 3d": 0.377, "La 5d": 0.067, "La 4f": 0.523}}, "gap_eV": {"r²SCAN": 4.653, "HSE06": 5.71, "dielectric-dependent hybrid": 6.196, "that hybrid with spin–orbit coupling": 6.203}, "structure_before_relaxing_A": {"symbols": ["O", "O", "O", "O", "O", "O", "O", "O", "O", "O", "O", "O", "Al", "Sc", "Sc", "Al", "La", "La", "La", "La"], "cell": [[5.708, 0.0, 0.0], [0.0, 5.708, 0.0], [0.0, 0.0, 7.713292]], "positions": [[1.2843, 1.5697, -0.192834], [4.1383, 1.2843, 0.192834], [1.5697, 4.4237, -0.192834], [4.4237, 4.1383, 0.192834], [0.285398, 0.0, 1.928323], [2.568602, 2.854, 1.928323], [1.2843, 1.5697, 4.04948], [4.1383, 1.2843, 3.663813], [1.5697, 4.4237, 4.04948], [4.4237, 4.1383, 3.663813], [-0.285398, 0.0, 5.784969], [3.139398, 2.854, 5.784969], [0.0, 0.0, 0.0], [2.854, 2.854, 0.0], [0.0, 0.0, 3.856646], [2.854, 2.854, 3.856646], [2.854, 0.0, 1.928323], [0.0, 2.854, 1.928323], [2.854, 0.0, 5.784969], [0.0, 2.854, 5.784969]]}, "structure_after_relaxing_A": {"symbols": ["O", "O", "O", "O", "O", "O", "O", "O", "O", "O", "O", "O", "Al", "Sc", "Sc", "Al", "La", "La", "La", "La"], "cell": [[5.708, 0.0, 0.0], [0.0, 5.708, 0.0], [-0.005681, 0.0, 7.689759]], "positions": [[1.201995, 1.548869, 7.369183], [4.17978, 1.209703, 0.309868], [1.522539, 4.498297, 7.379892], [4.500325, 4.159131, 0.320576], [0.444685, 0.099317, 1.829628], [2.406475, 2.953317, 2.015251], [1.32294, 1.644297, 4.154747], [4.058835, 1.305131, 3.524304], [1.643484, 4.402869, 4.165456], [4.379379, 4.063703, 3.535012], [5.257635, -0.099317, 5.860131], [3.295844, 2.754683, 5.674508], [0.0, -0.0, -0.0], [2.854, 2.854, -0.0], [-0.00284, -0.0, 3.84488], [2.85116, 2.854, 3.84488], [2.88128, -0.170227, 1.92658], [-0.030121, 2.683773, 1.9183], [2.821039, 0.170227, 5.763179], [0.02444, 3.024227, 5.77146]]}}], "superlattice": {"thicknesses_A": {"LaAl₀.₅Sc₀.₅O₃": 21.1, "Sr₀.₅Pb₀.₅SnO₃": 26.5}, "atoms_held": [1, 3, 6, 8, 11, 14, 17, 20, 23, 26, 29, 31, 34, 36, 39, 42, 45, 48, 51, 53, 56, 59, 63, 66, 70, 73, 76, 79, 82, 85, 89, 92, 95, 98, 102, 105, 108, 111, 115, 118], "structure_before_relaxing_A": {"symbols": ["O", "O", "O", "O", "O", "O", "O", "O", "O", "O", "O", "O", "O", "O", "O", "O", "O", "O", "O", "O", "O", "O", "O", "O", "O", "O", "O", "O", "O", "O", "O", "O", "O", "Al", "Al", "Al", "Sc", "Sc", "Sc", "Sc", "Sc", "Al", "Al", "Al", "La", "La", "La", "La", "La", "La", "La", "La", "La", "La", "La", "O", "O", "O", "O", "O", "O", "O", "O", "O", "O", "O", "O", "O", "O", "O", "O", "O", "O", "O", "O", "O", "O", "O", "O", "O", "O", "O", "O", "O", "O", "O", "O", "O", "O", "O", "O", "O", "O", "O", "Sn", "Sn", "Sn", "Sn", "Sn", "Sn", "Sn", "Sn", "Sn", "Sn", "Sn", "Sn", "Sn", "Sr", "Sr", "Sr", "Pb", "Pb", "Pb", "Sr", "Sr", "Sr", "Sr", "Pb", "Pb", "Pb"], "cell": [[5.708, 0.0, 0.0], [0.0, 5.708, 0.0], [-0.015623, 0.0, 47.67336]], "positions": [[1.192053, 1.548869, 47.352784], [1.201995, 1.548869, 7.369183], [1.196314, 1.548869, 15.058942], [4.174099, 1.209703, 7.999627], [4.168418, 1.209703, 15.689386], [1.512597, 4.498297, 47.363493], [1.522539, 4.498297, 7.379892], [1.516858, 4.498297, 15.069651], [4.494644, 4.159131, 8.010335], [4.488963, 4.159131, 15.700094], [0.444685, 0.099317, 1.829628], [0.439004, 0.099317, 9.519387], [0.433323, 0.099317, 17.209146], [2.406475, 2.953317, 2.015251], [2.400794, 2.953317, 9.70501], [2.395113, 2.953317, 17.394769], [1.32294, 1.644297, 4.154747], [1.317259, 1.644297, 11.844506], [1.311578, 1.644297, 19.534265], [4.058835, 1.305131, 3.524304], [4.053154, 1.305131, 11.214063], [4.047473, 1.305131, 18.903822], [1.643484, 4.402869, 4.165456], [1.637803, 4.402869, 11.855215], [1.632122, 4.402869, 19.544974], [4.379379, 4.063703, 3.535012], [4.373698, 4.063703, 11.224771], [4.368017, 4.063703, 18.91453], [5.257635, 5.608683, 5.860131], [5.251954, 5.608683, 13.54989], [3.295844, 2.754683, 5.674508], [3.290163, 2.754683, 13.364267], [3.284482, 2.754683, 21.054026], [-0.0, 0.0, -0.0], [5.702319, 0.0, 7.689759], [5.696638, 0.0, 15.379518], [2.848319, 2.854, 7.689759], [2.842638, 2.854, 15.379518], [5.70516, 0.0, 3.84488], [5.699479, 0.0, 11.534639], [5.693798, 0.0, 19.224398], [2.85116, 2.854, 3.84488], [2.845479, 2.854, 11.534639], [2.839798, 2.854, 19.224398], [2.88128, 5.537773, 1.92658], [2.875599, 5.537773, 9.616339], [2.869918, 5.537773, 17.306098], [5.677879, 2.683773, 1.9183], [5.672198, 2.683773, 9.608059], [5.666517, 2.683773, 17.297818], [2.821039, 0.170227, 5.763179], [2.815358, 0.170227, 13.452938], [0.02444, 3.024227, 5.77146], [0.018759, 3.024227, 13.461219], [0.013078, 3.024227, 21.150978], [1.239962, 1.597463, 22.88294], [1.239962, 1.597463, 31.044947], [1.239962, 1.597463, 39.206954], [4.047857, 1.213665, 23.419373], [4.047857, 1.213665, 31.58138], [4.047857, 1.213665, 39.743387], [4.06348, 1.213665, 0.232034], [1.628897, 4.494335, 22.955305], [1.628897, 4.494335, 31.117312], [1.628897, 4.494335, 39.279319], [4.436792, 4.110537, 23.491738], [4.436792, 4.110537, 31.653745], [4.436792, 4.110537, 39.815752], [4.452415, 4.110537, 0.304399], [0.341238, 0.071524, 25.227841], [0.341238, 0.071524, 33.389848], [0.341238, 0.071524, 41.551855], [2.479181, 2.887702, 25.227841], [2.479181, 2.887702, 33.389848], [2.479181, 2.887702, 41.551855], [1.239962, 1.597463, 27.572742], [1.239962, 1.597463, 35.734749], [1.239962, 1.597463, 43.896756], [4.047857, 1.213665, 27.036308], [4.047857, 1.213665, 35.198315], [4.047857, 1.213665, 43.360322], [1.628897, 4.494335, 27.500377], [1.628897, 4.494335, 35.662384], [1.628897, 4.494335, 43.824391], [4.436792, 4.110537, 26.963943], [4.436792, 4.110537, 35.12595], [4.436792, 4.110537, 43.287957], [5.335516, 5.636476, 21.146837], [5.335516, 5.636476, 29.308844], [5.335516, 5.636476, 37.470851], [5.335516, 5.636476, 45.632858], [3.197573, 2.820298, 29.308844], [3.197573, 2.820298, 37.470851], [3.197573, 2.820298, 45.632858], [5.692377, 0.0, 23.187339], [5.692377, 0.0, 31.349346], [5.692377, 0.0, 39.511353], [2.838377, 2.854, 23.187339], [2.838377, 2.854, 31.349346], [2.838377, 2.854, 39.511353], [2.854, 2.854, -0.0], [5.692377, 0.0, 27.268343], [5.692377, 0.0, 35.43035], [5.692377, 0.0, 43.592357], [2.838377, 2.854, 27.268343], [2.838377, 2.854, 35.43035], [2.838377, 2.854, 43.592357], [2.866608, 5.573163, 25.227841], [2.866608, 5.573163, 33.389848], [2.866608, 5.573163, 41.551855], [5.669772, 2.751131, 25.227841], [5.669772, 2.751131, 33.389848], [5.669772, 2.751131, 41.551855], [2.810146, 0.134837, 21.146837], [2.810146, 0.134837, 29.308844], [2.810146, 0.134837, 37.470851], [2.810146, 0.134837, 45.632858], [0.006982, 2.956869, 29.308844], [0.006982, 2.956869, 37.470851], [0.006982, 2.956869, 45.632858]]}, "structure_after_relaxing_A": {"symbols": ["O", "O", "O", "O", "O", "O", "O", "O", "O", "O", "O", "O", "O", "O", "O", "O", "O", "O", "O", "O", "O", "O", "O", "O", "O", "O", "O", "O", "O", "O", "O", "O", "O", "Al", "Al", "Al", "Sc", "Sc", "Sc", "Sc", "Sc", "Al", "Al", "Al", "La", "La", "La", "La", "La", "La", "La", "La", "La", "La", "La", "O", "O", "O", "O", "O", "O", "O", "O", "O", "O", "O", "O", "O", "O", "O", "O", "O", "O", "O", "O", "O", "O", "O", "O", "O", "O", "O", "O", "O", "O", "O", "O", "O", "O", "O", "O", "O", "O", "O", "Sn", "Sn", "Sn", "Sn", "Sn", "Sn", "Sn", "Sn", "Sn", "Sn", "Sn", "Sn", "Sn", "Sr", "Sr", "Sr", "Pb", "Pb", "Pb", "Sr", "Sr", "Sr", "Sr", "Pb", "Pb", "Pb"], "cell": [[5.708, 0.0, 0.0], [0.0, 5.708, 0.0], [-0.015623, 0.0, 47.67336]], "positions": [[1.307154, 1.46577, 47.446432], [1.201995, 1.548869, 7.369183], [1.186278, 1.559085, 15.053886], [4.174099, 1.209703, 7.999627], [4.160626, 1.205287, 15.690156], [1.473593, 4.412881, 47.469427], [1.522539, 4.498297, 7.379892], [1.520907, 4.509072, 15.074251], [4.494644, 4.159131, 8.010335], [4.49096, 4.164279, 15.704202], [0.374071, 0.077734, 1.802601], [0.439004, 0.099317, 9.519387], [0.428172, 0.10775, 17.206742], [2.433592, 2.920833, 1.974071], [2.400794, 2.953317, 9.70501], [2.408161, 2.930296, 17.38228], [1.313481, 1.662671, 4.11153], [1.317259, 1.644297, 11.844506], [1.312795, 1.63961, 19.509923], [4.042287, 1.304473, 3.519254], [4.053154, 1.305131, 11.214063], [4.088477, 1.37506, 18.937525], [1.660661, 4.413222, 4.110308], [1.637803, 4.402869, 11.855215], [1.545574, 4.318967, 19.489412], [4.387666, 4.049928, 3.524052], [4.373698, 4.063703, 11.224771], [4.317477, 4.100532, 18.941039], [5.262857, 5.606423, 5.847115], [5.251954, 5.608683, 13.54989], [3.287769, 2.759178, 5.666838], [3.290163, 2.754683, 13.364267], [3.270627, 2.807481, 21.144047], [0.039589, 0.001642, -0.070049], [5.702319, 0.0, 7.689759], [5.694572, 0.008811, 15.378919], [2.848319, 2.854, 7.689759], [2.843279, 2.859463, 15.382748], [5.687705, 0.010118, 3.815748], [5.699479, 0.0, 11.534639], [5.707749, 0.008371, 19.211693], [2.867614, 2.861987, 3.834873], [2.845479, 2.854, 11.534639], [2.813462, 2.853392, 19.227057], [2.840846, 5.596833, 1.88645], [2.875599, 5.537773, 9.616339], [2.875435, 5.559174, 17.325124], [5.676729, 2.730571, 1.875163], [5.672198, 2.683773, 9.608059], [5.673144, 2.709171, 17.305456], [2.817109, 0.171166, 5.751125], [2.815358, 0.170227, 13.452938], [0.025992, 3.028942, 5.759265], [0.018759, 3.024227, 13.461219], [0.013256, 3.013001, 21.056005], [1.183751, 1.639307, 22.821041], [1.239962, 1.597463, 31.044947], [1.231006, 1.603343, 39.223119], [4.020956, 1.180419, 23.457072], [4.047857, 1.213665, 31.58138], [4.033486, 1.197726, 39.746826], [4.231781, 1.314352, 0.285443], [1.598478, 4.448346, 22.883948], [1.628897, 4.494335, 31.117312], [1.635668, 4.498694, 39.294901], [4.479399, 4.043836, 23.482228], [4.436792, 4.110537, 31.653745], [4.447743, 4.095245, 39.821876], [4.374647, 4.248576, 0.31393], [0.368095, 0.039362, 25.227764], [0.341238, 0.071524, 33.389848], [0.323611, 0.0672, 41.589777], [2.471282, 2.897695, 25.216297], [2.479181, 2.887702, 33.389848], [2.488296, 2.885951, 41.569098], [1.249596, 1.58005, 27.581544], [1.239962, 1.597463, 35.734749], [1.228549, 1.60842, 43.913832], [4.054149, 1.207696, 27.024121], [4.047857, 1.213665, 35.198315], [4.027957, 1.183705, 43.412474], [1.624842, 4.480301, 27.507608], [1.628897, 4.494335, 35.662384], [1.632556, 4.488702, 43.861633], [4.428985, 4.112614, 26.954396], [4.436792, 4.110537, 35.12595], [4.452811, 4.091067, 43.347249], [5.319452, 5.564343, 21.234199], [5.333895, 5.639039, 29.308641], [5.335516, 5.636476, 37.470851], [5.374651, 5.625799, 45.736539], [3.199587, 2.81536, 29.305052], [3.197573, 2.820298, 37.470851], [3.198581, 2.825902, 45.635173], [5.688365, -0.002559, 23.211987], [5.692377, 0.0, 31.349346], [5.69098, -0.00236, 39.5332], [2.843167, 2.831754, 23.163878], [2.838377, 2.854, 31.349346], [2.841158, 2.851515, 39.519805], [2.842722, 2.851952, -0.048998], [5.695896, -0.007647, 27.27265], [5.692377, 0.0, 35.43035], [5.68864, 0.000477, 43.671139], [2.836469, 2.841851, 27.262615], [2.838377, 2.854, 35.43035], [2.840678, 2.84193, 43.607308], [2.875496, 5.538829, 25.242234], [2.866608, 5.573163, 33.389848], [2.864397, 5.569147, 41.579468], [5.661116, 2.756816, 25.230172], [5.669772, 2.751131, 33.389848], [5.684072, 2.746325, 41.58798], [2.819632, 0.125289, 21.092114], [2.811647, 0.127509, 29.312671], [2.810146, 0.134837, 37.470851], [2.825647, 0.092382, 45.681644], [0.010293, 2.945402, 29.316268], [0.006982, 2.956869, 37.470851], [0.025015, 2.986595, 45.683264]]}}, "run_times": ["r²SCAN relaxation of a strained layer in the DFT code, 4 runs (20 atoms): 39 to 112 s each on 16 vCPUs (AMD EPYC, Intel Xeon).", "r²SCAN bands and permittivity of a strained layer in the DFT code, 2 runs (20 atoms): 55 to 133 s each on 16 vCPUs (AMD EPYC).", "r²SCAN, HSE06, dielectric-dependent hybrid and spin–orbit levels of a strained layer in the DFT code, 2 runs (20 atoms): 297 to 352 s each on 16 vCPUs (Intel Xeon).", "r²SCAN relaxation of the superlattice (120 atoms): 196 s on 16 vCPUs (AMD EPYC)."]}